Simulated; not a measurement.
{"formula": "Gd2Te4O11", "space_group": "C2/c", "property": "a calculation that gave no result", "of": {"calculation": "magnetocrystalline anisotropy", "settings": {"functional": "r2SCAN", "self-consistent": true}}, "method": {"name": "magnetocrystalline anisotropy, for the crystal as relaxed in r²SCAN", "program": "dft"}, "notes": ["The remaining notes are on the crystal's structure and ground state.", "The gap in r²SCAN is typically 20 to 30% too narrow, by our tests.", "r²SCAN can choose the wrong magnetic order, or give one to a crystal that really has none."], "structure": {"cell": {"a": 12.508, "b": 5.176, "c": 16.238, "beta": 105.54}, "sites": [["Gd", "8f", 0.1184, 0.2477, 0.0369], ["Te", "8f", 0.1202, 0.2223, 0.6993], ["Te", "8f", 0.1298, 0.2196, 0.3738], ["O", "4e", 0, 0.6515, 0.25], ["O", "8f", 0.0244, 0.0854, 0.5976], ["O", "8f", 0.0716, 0.3866, 0.4546], ["O", "8f", 0.1462, 0.4462, 0.1683], ["O", "8f", 0.2076, 0.0428, 0.9453], ["O", "8f", 0.2472, 0.0658, 0.6267]], "relaxed_in": "r²SCAN", "starting_structure": "a measured one from the Crystallography Open Database"}, "ground_state": {"method": "r²SCAN", "program": "dft", "energy_above_hull_meV_per_atom": 0, "magnetic_order": "antiferromagnetic"}, "notes_on_the_results": {"notes": ["The anisotropy is not settled, since the spins' response to spin–orbit coupling comes out unstable. An unstable response may be the method's fault, or the calculated collinear order may be no minimum."]}, "run_times": {"this_calculation": ["r²SCAN single point with force-theorem magnetic anisotropy, stopped by an error, 3 runs (34 atoms, 25 k-points, spin-polarised): 2.6 to 2.7 min each on 16 vCPUs (AMD EPYC), summing to 8.0 min."]}}